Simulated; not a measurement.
{"step": "NH3* → NH2* + H*", "face": "Ru(10-11)", "about": "Part of a network of reactions for the thermal atomic layer deposition of Ru on itself. The slab was cut from the crystal at rev-vdW-DF2's lattice (a = 2.711, c = 4.276 Å), and is 6.5 Å thick, with its lowest 50% of atoms held. In rev-vdW-DF2 its surface energy is 10% above that of the lowest face that was tried, (0001). In rev-vdW-DF2's tests of this slab with Cl, CO and an adatom, a finer k-mesh than the energies' moved an energy of adsorption by up to 0.02 eV (1.0%), a wider cell (where the site was the same) by 0.008 eV (0.4%), and more held layers by 0.09 eV (4.8%), where the percentages are of those energies' mean size.", "method": "Plane-wave PAW DFT in our DFT code. rev-vdW-DF2 made the structures and vibrations, from starts that learned potentials proposed, and r²SCAN+rVV10, optB88-vdW and RPBE are single points on those structures. optB88-vdW is close kin to rev-vdW-DF2, so their agreement shows little, and RPBE has no dispersion, so it binds large fragments too weakly. A star marks what is adsorbed. Each fragment is alone in its cell on a clean face, where a film that grows is crowded and rough. Energies are electronic, with no zero-point energy unless they say so. The slab is Ru56, with its lowest 28 atoms held, in a cell of 0.93 nm² by 22.5 Å, with a dipole correction. Its k-mesh is 2×2 shifted for structures and 3×3 for energies, which are extrapolated from a Gaussian smearing of 0.2 eV. Each energy had a search for lower electronic states. rev-vdW-DF2's also tested for a magnet, and the other methods have spin only where it found one. Wavenumbers are with the slab held still, so by the reduced mass the stretch of a bond to one of its atoms is too low, by up to about half where that atom is much the lighter. Reactants and products are each at their lowest found, and apart, from runs that aren't among those timed here. Free molecules and solids were relaxed in rev-vdW-DF2 too, in cells and meshes of their own, and each method has one cutoff for them and the slab. Atoms count as bonded within 1.22 times the sum of their covalent radii plus 0.1 Å, and hollows of different stacking aren't told apart.", "search": "The learned potential PET-MAD began 18 scans and 40 guesses with the bonds half made, and refined the lowest, which it also tried at 24 other places. Another learned potential climbed from 32 copies of the lowest tops. DFT tried 3 of the lowest paths, and a lower one may exist. Moves between sites and conformers are taken to be faster than the step. One calculator jumped between all these structures, which is the likely cause of any warning on its trajectory's energy.", "known_errors": ["Against 15 barriers of small molecules on Ru, Rh, Ir and NiAl, derived from measurements (three are those of functionals that match molecular beams, one of them RPBE), the mean absolute error was 0.41 eV (46% of the mean size) in rev-vdW-DF2, 0.50 (55%) in r²SCAN+rVV10, 0.35 (39%) in optB88-vdW and 0.16 (18%) in RPBE. On average rev-vdW-DF2 put the 7 from the gas 0.56 eV (77%) too low, the 5 splittings on the surface 0.29 eV (31%) too low and the 3 recombinations 0.28 eV (22%) too high. In rev-vdW-DF2, 29 differences between them of over 0.2 eV (0.87 on average) were 58% off, and 86% had the right sign. So rev-vdW-DF2 missed our pass mark (0.2 eV and 25%, with differences under 50% off and 85% right in sign). RPBE met it. Trends between faces are barely tested. No measured case had a halogen, a precursor or a large ligand, or was on Mo or a silicide.", "A random 162 steps were searched again on PET-MAD alone, about three times as hard and from another seed. In rev-vdW-DF2 its top was over 0.1 eV lower (about 14% of a typical barrier) in 24, and that much higher in 11. Only 10 of the lower ones were converged saddles that lead to the products, and those were at most 0.5 eV lower.", "As a test of the program alone, VASP made r²SCAN+rVV10 single points on the same structures for 1099 steps of smaller fragments without spin. Its barriers differed from our DFT code's by a mean 0.004 eV (0.6% of their mean size), and by at most 0.03."], "outcome": "The top is a saddle that was converged on DFT's forces, with a negative curvature along its mode. DFT relaxations from its two sides gave the structures before and after it. Those could stop at 0.05 eV/Å, so either may be a shelf and no true minimum.", "top_above_the_reactants_eV": {"rev-vdW-DF2": 0.87, "r²SCAN+rVV10": 0.86, "optB88-vdW": 0.93, "RPBE": 1.05, "range": "0.19 eV, 20% of their mean size (0.07 eV without RPBE)"}, "top_above_the_free_molecule_eV": {"rev-vdW-DF2": -0.35, "r²SCAN+rVV10": -0.46, "optB88-vdW": -0.28, "RPBE": 0.33, "range": "0.79 eV, 223% of their mean size (0.18 eV without RPBE)", "signs": "differ, but only by RPBE's"}, "reaction_energy_eV": {"rev-vdW-DF2": -0.46, "r²SCAN+rVV10": -0.56, "optB88-vdW": -0.41, "RPBE": -0.27, "range": "0.29 eV, 68% of their mean size (0.15 eV without RPBE)", "signs": "agree"}, "rates": {"about": "By transition-state theory, at kT/h over the highest in free energy of the top and the two sides, with no tunnelling, diffusion or count of equivalent paths. Where two fragments meet, a constant is per site, and is to be multiplied by both coverages. The adsorbate's atoms vibrate harmonically on a rigid slab, with imaginary modes and those under 50 cm⁻¹ raised to that, which understates the entropy of what is loosely bound.", "°C": [200, 300, 400], "forward": {"rev-vdW-DF2_zero_point_change_to_the_top_eV": -0.17, "rev-vdW-DF2_prefactor_over_the_top_at_300_°C_per_s": "6.0e+11", "log10_rate_constant_per_s": {"rev-vdW-DF2": [4.3, 5.6, 6.5], "r²SCAN+rVV10": [4.4, 5.7, 6.6], "optB88-vdW": [3.6, 5.0, 6.1], "RPBE": [2.3, 4.0, 5.2], "range": [2.1, 1.7, 1.4], "range_without_RPBE": [0.8, 0.7, 0.5]}}, "backward": {"rev-vdW-DF2_zero_point_change_to_the_top_eV": -0.03, "rev-vdW-DF2_prefactor_over_the_top_at_300_°C_per_s": "1.7e+13", "log10_rate_constant_per_s": {"rev-vdW-DF2": [-0.8, 1.7, 3.5], "r²SCAN+rVV10": [-1.7, 1.0, 2.8], "optB88-vdW": [-0.9, 1.6, 3.4], "RPBE": [-0.7, 1.8, 3.6], "range": [1.0, 0.8, 0.8], "range_without_RPBE": [0.9, 0.7, 0.7]}}, "from_the_gas": {"about": "Of an ideal gas that is trapped at every collision, and then either leaves or takes this step, on 15 sites a nm².", "collisions_per_site_and_s_at_10_Pa": [20000.0, 18000.0, 16000.0], "log10_chance_per_collision": {"rev-vdW-DF2": [0.0, -0.1, -0.3], "r²SCAN+rVV10": [0.0, 0.0, -0.1], "optB88-vdW": [-0.1, -0.3, -0.6], "RPBE": [-6.0, -5.4, -5.0], "range": [6.0, 5.4, 4.9], "range_without_RPBE": [0.1, 0.3, 0.5]}}}, "in_rev-vdW-DF2": {"apart": {"NH3*": "N to 1 Ru", "H*": "H to 3 Ru", "NH2*": "N to 2 Ru"}, "along_the_path": {"before": {"eV_against_the_top_on_the_structures_mesh": -0.84, "parting_N1–H4_Å": 1.02, "bonded": "N to 1 Ru"}, "top": {"eV_against_the_top_on_the_structures_mesh": 0.0, "parting_N1–H4_Å": 1.4, "bonded": "N to 2 Ru; H to 1 Ru"}, "after": {"eV_against_the_top_on_the_structures_mesh": -1.23, "parting_N1–H4_Å": 2.73, "bonded": "N to 2 Ru; H to 3 Ru"}}, "at_the_top": {"bonds_to_the_slab_Å": {"N1–Ru(s)": [2.15, 2.22], "H4–Ru(s)": [1.71]}, "own_bonds_Å": {"N1–H2": 1.03, "N1–H3": 1.03}, "bader_charge_e": -0.11, "bader_charges_e": {"N1": -0.99, "H2": 0.39, "H3": 0.39, "H4": 0.12}, "work_function_eV": {"clean": 5.2, "with_it": 4.52}, "d_band_centre_of_the_bonded_atoms_when_clean_eV": -1.38, "largest_move_of_a_slab_atom_Å": 0.1, "wavenumbers_cm-1": "1154i 140 270 282 440 610 915 1005 1462 1691 3319 3422", "structure_Å": "N1 0.00 0.00 1.64; H2 -0.06 0.84 2.22; H3 -0.05 -0.84 2.22; H4 1.39 0.02 1.47; Ru(s) 1.20 0.00 -0.23; Ru(s) -1.50 0.00 0.10"}}, "notes": ["No barrier was sought between the gas and its adsorbed state."], "run_times": ["a search for a fragment's poses with the learned potential PET-MAD (60 atoms): 126 s on 16 vCPUs (Intel Xeon).", "a search for a step's saddles with the learned potential PET-MAD (60 atoms): 691 s on 16 vCPUs (AMD EPYC).", "rev-vdW-DF2 search for a saddle and its ends in our DFT code, with the learned potential PET-MAD choosing the steps (60 atoms): 633 s on 16 vCPUs (Intel Xeon).", "rev-vdW-DF2 relaxation of a slab in our DFT code (56 atoms): 27 s on 16 vCPUs (AMD EPYC).", "rev-vdW-DF2 single point on a slab in our DFT code, with a search for lower electronic states, 3 runs (56 to 60 atoms): 19 to 232 s each on 16 vCPUs (AMD EPYC).", "r²SCAN+rVV10 single point on a slab in our DFT code, with a search for lower electronic states, 2 runs (56 to 60 atoms): 134 to 162 s each on 16 vCPUs (AMD EPYC, Intel Xeon).", "optB88-vdW single point on a slab in our DFT code, with a search for lower electronic states, 2 runs (56 to 60 atoms): 43 to 45 s each on 16 vCPUs (AMD EPYC).", "RPBE single point on a slab in our DFT code, with a search for lower electronic states, 2 runs (56 to 60 atoms): 29 to 65 s each on 16 vCPUs (AMD EPYC, Intel Xeon).", "searches for saddles and their ends with a learned potential, and not DFT (60 atoms): 10 s on one shared H100.", "rev-vdW-DF2 force constants of an adsorbate by finite differences in our DFT code (60 atoms): 539 s on 16 vCPUs (Intel Xeon)."]}